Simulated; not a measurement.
{"formula": "CuInO2", "space_group": "R-3m", "property": "the electronic and static permittivities, Born charges and optical vibrations at Γ", "method": {"name": "the dielectric response, starting from the crystal as relaxed in r²SCAN+D3", "program": "our DFT code", "run_in": "r²SCAN+D3", "as_run": ["Our DFT code calculated the response to a field and the vibrations at Γ by perturbation theory in r²SCAN+D3, for the relaxed crystal."], "by_quantity": ["birefringence: r²SCAN+D3, of the electrons alone, at long wavelengths; in size", "refractive index: r²SCAN+D3, of the electrons alone, at long wavelengths"], "in_general": "Perturbation theory gives the electronic permittivity and, except in most magnets, the Born charges. Where it can't take the ground state's functional, another stands in. Harmonic vibrations give the ions' part. Against measurements, r²SCAN's electronic permittivity was typically 5% off (HSE06's 2%), at worst 31% high or 66% low, and the top frequency 3%. Across 120 crystals, r²SCAN's static permittivity was typically 4% off below 20, and 21% above. Our DFT code gives the electrons' response and force constants. A repeat uses VASP. Our own scripts take slopes where runs give only forces or Berry phases, impose symmetry and sum rules, find the modes, and apply Gonze and Lee's formulas.", "caveats": ["In our tests r²SCAN's ε∞ was 7% above measurement in GaAs, but 29% in Cu₂O, whose band edge has d states."]}, "notes": ["Our DFT code calculated the response to a field and the vibrations at Γ by perturbation theory in r²SCAN+D3, for the relaxed crystal."], "caution": "Some of these results are doubtful; see the notes after them.", "structure": {"cell": {"a": 3.292, "c": 17.301}, "sites": [["Cu", "3a", 0, 0, 0], ["In", "3b", 0, 0, 0.5], ["O", "6c", 0, 0, 0.1055]], "relaxed_in": "r²SCAN+D3", "starting_structure": "a measured one from the Crystallography Open Database"}, "values": {"electronic_permittivity": 4.99, "static_permittivity": 8.1, "refractive_index": 2.233, "birefringence": 0.206, "lowest_optical_vibration_at_Γ_in_cm⁻¹": 127, "highest_vibration_at_Γ_without_the_longitudinal_shift_in_cm⁻¹": 679, "highest_vibration_at_Γ_with_the_longitudinal_shift_in_cm⁻¹": 724}, "notes_on_the_results": {"notes": ["Electronic permittivity ε∞, with the ions held: 5.29 in the plane of a and b and 4.38 along c, with a mean of 4.99. Well below the gap and above the vibrations, the mean gives a refractive index of 2.233, and the birefringence is 0.206, with the lower index for a field along c. In r²SCAN+D3, whose gaps are usually too narrow, the least direct gap is only 1.22 eV, so the index and the figures that follow from it may be too large. In our tests r²SCAN's ε∞ was 7% above measurement in GaAs, but 29% in Cu₂O, whose band edge has d states.", "Born charges in e, as means over directions: Cu +0.69 (principal values +0.26, +0.26 and +1.54), In +3.26 (principal values +2.79, +3.49 and +3.49), O −1.97.", "Static permittivity, with the ions free and the cell held: 8.88 in the plane of a and b and 6.62 along c, with a mean of 8.12. Of the 3.14 that the ions add to the mean, 2.22 comes from the vibration at 385 cm⁻¹ (kinetic energy 83% O and 15% In), 0.48 from that at 625 cm⁻¹ (77% O and 22% Cu) and 0.26 from that at 275 cm⁻¹ (48% Cu and 44% In). The lowest vibration that adds 0.1 or more is at 127 cm⁻¹ (68% Cu and 30% In), and adds 0.17. The polar vibrations' mean frequency, weighted by what each adds and taken over inverse squares, is 322 cm⁻¹.", "Optical vibrations at Γ, without the longitudinal shift, in cm⁻¹: 127* (×2), 275*, 350 (×2), 385* (×2), 625*, 679. Those marked * are infrared-active. The lowest one's kinetic energy is 68% Cu and 30% In, and the highest one's 100% O. With the field that a long polar wave brings, the highest frequency in any direction is 724 cm⁻¹, and that vibration's kinetic energy is 81% O and 16% Cu."], "on_the_method": {"caveats": ["In r²SCAN+D3, whose gaps are usually too narrow, the least direct gap is only 1.22 eV, so the index and the figures that follow from it may be too large."]}}, "run_times": {"this_calculation": ["Our DFT code, r²SCAN+D3 DFPT Γ-point phonons, permittivity and Born charges with their ground state (4 atoms, 500 k-points): 1.9 min on 16 vCPUs (AMD EPYC)."]}}